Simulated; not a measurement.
{"formula": "CaPtSb", "space_group": "P-6m2", "property": "optical response and colour of a metal", "method": {"name": "r²SCAN", "program": "dft", "known_error": "In our tests on 21 metals, its reflectance near 633 nm missed the measured one by 4 percentage points in the median, but by 19 to 28 in copper, TiN and AuAl₂, and in an earlier test by 38 in VN."}, "notes": ["The spectrum is that of independent particles, without local fields or spin–orbit coupling. The free electrons' damping isn't calculated, but taken as 0.1 eV. The transitions between bands are smeared by 0.1 eV, and their lifetimes, which would smooth peaks and dips, are left out.", "A reflectance is a flat surface's at normal incidence, and the colour is that of its mirror reflection in daylight. They and ε are means over polarisations. The film is free-standing and has that mean ε, and the sunlight is AM1.5G. The sphere is far smaller than the wavelength, and a value for a range is a mean over photon energy. The dip is the lowest clear local minimum from 390 to 750 nm, and its place is only rough.", "The lowest plasmon is taken as the first energy at which ε₁ rises through zero with an ε₂ under 2, or under 5 if that zero is sharp. The strongest peak of energy loss can lie far higher. Over 8 eV ε₁ often grazes zero, so the plasmon can be many eV wide, and another zero could have counted. Its energy hasn't been tested against measurement."], "caution": "The crystal's structure or ground state is in some doubt; see the notes after the results.", "values": {"unscreened_plasma_energy_of_free_electrons_eV": 5.11, "least_unscreened_plasma_energy_over_polarisations_eV": 4.45, "polarisation_of_plasmon_and_onset": "across c", "lowest_plasmon_eV": 13.88, "interband_onset_eV": 0.63, "reflectance_percent": {"450 nm": 38, "550 nm": 39, "633 nm": 36, "650 nm": 35}, "permittivity_at_633_nm": {"ε1": 2.4, "ε2": 7.7}, "dip_in_reflectance": {"wavelength_nm": 730, "reflectance_percent": 35}, "interband_ε2": {"0.5 eV": 0.32, "0.75 eV": 3.1, "1 eV": 16, "1.25 eV": 18, "1.5 eV": 5.3, "2 eV": 7.5, "3 eV": 11, "5 eV": 7.1}, "colour_CIELAB": {"L*": 68, "a*": -4, "b*": -1, "C*": 4}, "sunlight_absorbed_by_an_opaque_piece_percent": 48, "daylight_through_a_10_nm_film_percent": 44, "width_of_hyperbolic_range_eV": 0.02, "absorption_of_a_small_sphere_in_water_um2_per_um3": {"400 to 700 nm": 19, "700 to 1350 nm": 13}, "mean_interband_ε2_from_800_to_2500_nm": 9.7}, "structure": {"cell": {"a": 4.507, "c": 4.109}, "sites": [["Ca", "1a", 0, 0, 0], ["Pt", "1d", "1/3", "2/3", 0.5], ["Sb", "1f", "2/3", "1/3", 0.5]], "relaxed_in": "r²SCAN", "starting_structure": "a calculated one from the Alexandria database"}, "ground_state": {"method": "r²SCAN", "program": "dft", "energy_above_hull_meV_per_atom": 51, "magnetic_order": "none"}, "notes_on_the_results": {"notes": ["The free electrons' plasma energy is 5.11 eV (5.4 across c and 4.5 along c). The plasmon is given for light polarised across c, where the crystal conducts best. That polarisation's ε₁ first rises through zero at 0.94 eV, but with an ε₂ of 22 that is too damped to count as a plasmon. The lowest zero that is sharp, or has little loss, is the plasmon at 13.88 eV. By axis, the lowest plasmons are: none under 8 eV (a zero at 0.94 eV is too damped) across c and 1.44 eV along c.", "Up to 8 eV, the mean ε₂ of the transitions between bands has local peaks of 22 at 1.1 eV, 11 at 2.9 eV and 6.7 at 7.7 eV. For light polarised across c, the ε₂ of the transitions between bands first reaches 1 at 0.63 eV. A clear window, in which it stays under 1 just above the plasmon, is looked for only where the plasmon lies under 5 eV.", "At 633 nm, by axis, ε is 0.15 + 11i across c and 6.8 + 2.1i along c. Depending on the polarisation, it reflects 43% across c and 21% along c, a contrast of 22 points.", "Between 0.5 and 5 eV, a small sphere of it in water absorbs with its most prominent peak at 1.26 eV, where its cross-section for each volume is 41 μm² per μm³ and ε is −3.5 + 1.2i for the polarisation that absorbs most. The sphere's plasmon needs ε₁ near −3.5 and a small ε₂.", "From 4.98 eV to 6.50 eV, ε₁ is negative for one polarisation and positive for another, and that is the widest of several such stretches. But to count as hyperbolic it has to be larger in size than ε₂ in both, and no such range is 0.05 eV wide. Within that stretch it comes nearest at 5.76 eV, where ε is −2.0 + 5.5i across c and 4.6 + 3.4i along c.", "The remaining notes are on the crystal's structure and ground state.", "The crystal lies 51 meV per atom above another structure of this formula, one from the Materials Project in space group Pnma."]}, "run_times": {"this_property": ["r²SCAN single point with independent-particle optics (3 atoms, 1,100 k-points, 53 bands, k·p interpolation between the k-points): 26 s on 4 vCPUs (Intel Xeon)."]}}